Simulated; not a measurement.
{"material": "Rh₃Te₂ on AlN(000-1)", "family": "contacts to nitride semiconductors", "design": {"semiconductor": "AlN", "face": "(000-1)", "contact": "Rh3Te2"}, "name": "Rh₃Te₂ on AlN(000-1)", "semiconductor": "AlN", "semiconductor_face": "(000-1)", "contact": "Rh3Te2", "contact_structure": "relaxed from COD 2310516", "contact_space_group": "Cmcm", "spin": "none, so any magnetic order is left out", "terminating_element": null, "segregated_element": null, "method": "Periodic cells of alternating semiconductor and contact, each with two interfaces and its own orientation of the contact, which takes the strain. The learned potential PET-MAD chose each cell's endings and arrangement. Our DFT code then relaxed all but the semiconductor's middle in r²SCAN (PAW, 480 eV). A barrier joins r²SCAN's Fermi level to the bulk's HSE06 band edges through the electrostatic potential in that middle, with spin–orbit coupling in the valence edge. It is the named face's, and the interface energy is the mean of that face's and the opposite one's. The interface energy is against the bulk semiconductor and the strained contact, whose strain energy is the learned potential's, at the chemical potentials given, which are in the middle of any range that is left free, and against the pure element for any added atoms. That with no reservoir has each cell at the potentials that favour it least, of those that the two crystals allow. A relaxation has settled once its forces are under 0.12 eV/Å and the next step promises under 0.03 eV, or once they are under 0.35 eV/Å and two steps have gained under 0.03 eV.", "check_against_measurements": {"summary": "This method failed its comparison with measurements on such contacts. Against published electron barriers of 13 contacts on GaN and AlN, it was 1.16 eV off (root mean square), though studies of n-type and p-type layers differ by more than that among themselves. Within one study, the difference between two contacts was 1.00 eV off, which is worse than the 0.42 eV of predicting none. AlGaN₂, BN, most compounds and interface energies are unchecked. That comparison came before the search was made to favour stoichiometric faces, and a rerun of most of its cases was still worse than predicting none. The calculated gaps of GaN and AlN are 3.15 and 5.61 eV, against a measured 3.43 (Liu et al., MRS Proceedings) and 6.02 (Physical Review B 82, 075208, 2010). So these values are this method's, and aren't known to be a real contact's.", "properties": {}}, "notes": ["on this polar face the barrier is rough, as the potential's slope in the semiconductor's middle is followed in a straight line to the face", "every interface is clean and at 0 K; the search lets the outer 3 to 4 Å of each crystal mix, which for a reactive metal can take up most or all of the contact, as that may be only 11 Å thick", "the search is short and can miss the lowest arrangement, and the barriers have no image lowering or band bending", "the k-mesh is shifted to leave out the zone's centre, so states at a band's very edge aren't sampled; a negative barrier means that the Fermi level lies in the band, and its size is rough", "VASP supplied the band edges' small steps from the k-mesh to the true extrema, and the spin–orbit shift", "in choosing the cells, any more or less N than a stoichiometric face has was priced at whichever end of the semiconductor's range of chemical potentials favours it least", "the search could add or remove outer atoms, so the element that meets the contact needn't be the one that usually ends this face"], "electron_barrier_eV": 3.58, "hole_barrier_eV": 2.03, "hse06_band_gap_eV": 5.61, "interface_energy_J_per_m2": 2.12, "interface_energy_with_no_reservoir_J_per_m2": 2.19, "values_are": "means over the cells", "cells_without_a_result": 0, "barrier_standard_error_eV": 0.19, "barrier_standard_error_is": "from the 0.27 eV by which such a contact's cells usually scatter", "chemical_potentials_against_the_elements_eV": {"Al": -1.63, "N": -1.63, "Rh": -0.23, "Te": -0.35}, "cells": [{"contact_face": "(001)", "contact_strains_percent": [-0.9, -3.4], "area_angstrom2": 66.8, "formula": "Al72N72Rh29Te21", "electron_barrier_eV": 3.58, "hole_barrier_eV": 2.02, "interface_energy_J_per_m2": 2.19, "rough_electron_barrier_at_the_opposite_face_eV": 2.13, "k_mesh": [4, 4, 1], "largest_force_eV_per_angstrom": 0.104, "relaxation_settled": true, "thickest_mixed_layer_angstrom": 0.0, "contact_atoms": 50, "contact_atoms_over_3.6_angstrom_from_the_semiconductors": 36, "structure_from_the_learned_potential": {"lattice_angstrom": [[6.212, 5.38, 0.0], [-6.212, 5.38, 0.0], [3.014, 0.93, 36.784]], "species": ["Rh", "Rh", "Rh", "Te", "Te", "Te", "Rh", "Te", "Te", "Rh", "Te", "Rh", "Al", "Al", "Al", "Al", "Al", "Al", "Al", "Al", "N", "N", "N", "N", "N", "N", "N", "N", "Al", "Al", "Al", "Al", "Al", "Al", "Al", "Al", "N", "N", "N", "N", "N", "N", "N", "N", "Al", "Al", "Al", "Al", "Al", "Al", "Al", "Al", "N", "N", "N", "N", "N", "N", "N", "N", "Al", "Al", "Al", "Al", "Al", "Al", "Al", "Al", "N", "N", "N", "N", "N", "N", "N", "N", "Al", "Al", "Al", "Al", "Al", "Al", "Al", "Al", "N", "N", "N", "N", "N", "N", "N", "N", "Al", "Al", "Al", "Al", "Al", "Al", "Al", "Al", "N", "N", "N", "N", "N", "N", "N", "N", "Al", "Al", "Al", "Al", "Al", "Al", "Al", "Al", "N", "N", "N", "N", "N", "N", "N", "N", "Al", "Al", "Al", "Al", "Al", "Al", "Al", "Al", "N", "N", "N", "N", "N", "N", "N", "N", "Al", "Al", "Al", "Al", "Al", "Al", "Al", "Al", "N", "N", "N", "N", "N", "N", "N", "N", "Rh", "Te", "Te", "Te", "Rh", "Rh", "Rh", "Rh", "Te", "Te", "Rh", "Rh", "Rh", "Te", "Rh", "Rh", "Rh", "Te", "Te", "Te", "Rh", "Rh", "Rh", "Rh", "Rh", "Rh", "Te", "Te", "Te", "Rh", "Rh", "Rh", "Te", "Te", "Te", "Rh", "Rh", "Rh"], "cartesian_positions_angstrom": [[1.763, 7.837, -14.683], [-4.442, 6.126, -14.631], [1.929, 4.508, -14.614], [-0.85, 7.944, -14.651], [-0.796, 0.932, -14.565], [-0.666, 4.464, -14.4], [-2.083, 2.775, -13.006], [2.248, 2.531, -12.827], [-4.281, 4.251, -12.772], [-2.24, 5.936, -12.662], [2.553, 6.097, -12.648], [0.218, 7.129, -12.328], [-1.599, 2.734, -10.48], [-1.465, 7.918, -10.359], [-0.034, 5.513, -10.336], [-3.046, 5.383, -10.285], [1.465, 7.993, -10.248], [1.559, 2.704, -10.221], [3.107, 5.376, -10.078], [-6.205, 5.374, -9.76], [-0.012, 3.636, -9.82], [4.66, 6.324, -9.696], [3.18, 3.548, -9.737], [-3.163, 3.567, -9.72], [-4.625, 6.286, -9.682], [-0.031, 8.943, -9.618], [1.558, 6.238, -9.546], [-1.567, 6.244, -9.535], [-0.016, 3.616, -7.827], [-3.123, 3.584, -7.789], [3.14, 3.567, -7.763], [4.626, 6.335, -7.728], [-4.602, 6.299, -7.722], [-0.01, 8.904, -7.695], [-1.553, 6.256, -7.678], [1.542, 6.26, -7.675], [1.548, 2.716, -7.228], [0.0, 0.01, -7.292], [-1.552, 2.726, -7.198], [3.126, 5.362, -7.188], [1.561, 8.062, -7.15], [-3.113, 5.357, -7.151], [-0.002, 5.358, -7.139], [-1.562, 8.054, -7.131], [-3.107, 5.368, -5.249], [-1.559, 8.065, -5.235], [-1.549, 2.704, -5.273], [0.0, 5.366, -5.242], [1.563, 8.07, -5.247], [0.001, 0.006, -5.286], [1.546, 2.702, -5.281], [3.112, 5.371, -5.26], [-4.666, 6.282, -4.716], [3.098, 3.584, -4.688], [-3.101, 3.582, -4.678], [-1.555, 6.27, -4.681], [0.001, 8.976, -4.703], [4.665, 6.279, -4.716], [0.001, 3.577, -4.683], [1.558, 6.271, -4.692], [-4.659, 6.276, -2.781], [3.106, 3.586, -2.781], [-3.106, 3.586, -2.781], [-1.553, 6.276, -2.781], [0.0, 8.966, -2.781], [4.659, 6.276, -2.781], [0.0, 3.586, -2.781], [1.553, 6.276, -2.781], [-3.106, 5.38, -2.193], [-1.553, 8.069, -2.193], [-1.553, 2.69, -2.193], [0.0, 5.38, -2.193], [1.553, 8.069, -2.193], [0.0, 0.0, -2.193], [1.553, 2.69, -2.193], [3.106, 5.38, -2.193], [-3.106, 5.38, -0.294], [-1.553, 8.069, -0.294], [-1.553, 2.69, -0.294], [0.0, 5.38, -0.294], [1.553, 8.069, -0.294], [0.0, 0.0, -0.294], [1.553, 2.69, -0.294], [3.106, 5.38, -0.294], [-4.659, 6.276, 0.294], [3.106, 3.586, 0.294], [-3.106, 3.586, 0.294], [-1.553, 6.276, 0.294], [0.0, 8.966, 0.294], [4.659, 6.276, 0.294], [0.0, 3.586, 0.294], [1.553, 6.276, 0.294], [-4.659, 6.276, 2.193], [3.106, 3.586, 2.193], [-3.106, 3.586, 2.193], [-1.553, 6.276, 2.193], [0.0, 8.966, 2.193], [4.659, 6.276, 2.193], [0.0, 3.586, 2.193], [1.553, 6.276, 2.193], [-3.106, 5.38, 2.781], [-1.553, 8.069, 2.781], [-1.553, 2.69, 2.781], [0.0, 5.38, 2.781], [1.553, 8.069, 2.781], [0.0, 0.0, 2.781], [1.553, 2.69, 2.781], [3.106, 5.38, 2.781], [-3.106, 5.38, 4.678], [-1.556, 8.07, 4.685], [-1.551, 2.691, 4.684], [0.004, 5.378, 4.679], [1.554, 8.069, 4.683], [-0.001, 0.001, 4.682], [1.558, 2.692, 4.68], [3.106, 5.377, 4.678], [-4.66, 6.279, 5.269], [3.105, 3.591, 5.291], [-3.106, 3.588, 5.27], [-1.551, 6.272, 5.265], [-0.003, 8.965, 5.271], [4.652, 6.274, 5.273], [0.007, 3.585, 5.272], [1.558, 6.272, 5.274], [-1.552, 6.262, 7.158], [-4.66, 6.287, 7.168], [4.646, 6.278, 7.17], [0.024, 3.583, 7.17], [-0.007, 8.961, 7.168], [-3.109, 3.594, 7.169], [1.564, 6.274, 7.172], [3.099, 3.593, 7.203], [-1.539, 2.699, 7.735], [1.549, 8.065, 7.743], [6.201, 5.386, 7.745], [0.01, 5.378, 7.761], [-1.56, 8.046, 7.753], [-3.111, 5.39, 7.757], [1.56, 2.682, 7.802], [3.108, 5.39, 7.83], [-1.529, 2.746, 9.608], [0.0, 0.029, 9.627], [-1.59, 8.024, 9.636], [0.058, 5.37, 9.654], [1.566, 8.051, 9.639], [-3.141, 5.364, 9.663], [1.573, 2.664, 9.747], [3.088, 5.399, 9.781], [-3.109, 3.577, 10.115], [-0.037, 8.962, 10.092], [0.043, 3.592, 10.231], [-1.543, 6.211, 10.23], [4.679, 6.338, 10.248], [3.134, 3.579, 10.236], [-4.677, 6.232, 10.259], [1.531, 6.316, 10.302], [-3.128, 3.571, 12.194], [-0.2, 8.961, 12.232], [-1.336, 5.49, 12.366], [-1.272, 1.65, 12.371], [3.384, 3.444, 12.317], [0.466, 3.591, 12.402], [-5.107, 5.896, 12.354], [1.068, 6.664, 12.41], [2.348, 5.144, 14.038], [-3.918, 7.265, 14.187], [4.946, 5.167, 14.182], [-1.297, 7.296, 14.221], [-1.434, 3.515, 14.422], [-4.014, 3.466, 14.519], [-5.068, 5.432, 15.728], [1.148, 6.845, 15.671], [1.069, 3.623, 15.674], [-0.847, 8.898, 16.318], [-0.99, 5.382, 16.178], [-0.899, 1.691, 16.211], [3.35, 5.26, 16.641], [-2.928, 7.204, 16.685], [-2.908, 3.491, 16.829], [5.781, 5.34, 18.222], [-0.464, 7.019, 18.223], [-0.468, 3.605, 18.198], [-4.07, 5.371, 18.226], [2.102, 7.02, 18.211], [2.093, 3.582, 18.212], [3.366, 5.312, 19.747], [-2.937, 7.213, 19.738], [-2.954, 3.48, 19.724], [-0.857, 8.902, 20.21], [-0.996, 5.287, 20.244], [-0.863, 1.762, 20.124], [-5.087, 5.406, 20.697], [1.113, 6.96, 20.711], [1.116, 3.71, 20.696]]}, "structure_relaxed_in_r2scan": {"lattice_angstrom": [[6.212, 5.38, 0.0], [-6.212, 5.38, 0.0], [3.018, 0.904, 36.801]], "species": ["Rh", "Rh", "Rh", "Te", "Te", "Te", "Rh", "Te", "Te", "Rh", "Te", "Rh", "Al", "Al", "Al", "Al", "Al", "Al", "Al", "Al", "N", "N", "N", "N", "N", "N", "N", "N", "Al", "Al", "Al", "Al", "Al", "Al", "Al", "Al", "N", "N", "N", "N", "N", "N", "N", "N", "Al", "Al", "Al", "Al", "Al", "Al", "Al", "Al", "N", "N", "N", "N", "N", "N", "N", "N", "Al", "Al", "Al", "Al", "Al", "Al", "Al", "Al", "N", "N", "N", "N", "N", "N", "N", "N", "Al", "Al", "Al", "Al", "Al", "Al", "Al", "Al", "N", "N", "N", "N", "N", "N", "N", "N", "Al", "Al", "Al", "Al", "Al", "Al", "Al", "Al", "N", "N", "N", "N", "N", "N", "N", "N", "Al", "Al", "Al", "Al", "Al", "Al", "Al", "Al", "N", "N", "N", "N", "N", "N", "N", "N", "Al", "Al", "Al", "Al", "Al", "Al", "Al", "Al", "N", "N", "N", "N", "N", "N", "N", "N", "Al", "Al", "Al", "Al", "Al", "Al", "Al", "Al", "N", "N", "N", "N", "N", "N", "N", "N", "Rh", "Te", "Te", "Te", "Rh", "Rh", "Rh", "Rh", "Te", "Te", "Rh", "Rh", "Rh", "Te", "Rh", "Rh", "Rh", "Te", "Te", "Te", "Rh", "Rh", "Rh", "Rh", "Rh", "Rh", "Te", "Te", "Te", "Rh", "Rh", "Rh", "Te", "Te", "Te", "Rh", "Rh", "Rh"], "cartesian_positions_angstrom": [[1.728, 8.057, -14.741], [-4.492, 6.043, -14.646], [1.921, 4.48, -14.643], [-0.876, 7.999, -14.671], [-0.829, 0.962, -14.549], [-0.694, 4.516, -14.387], [-2.146, 2.786, -13.01], [2.143, 2.485, -12.848], [-4.278, 4.288, -12.712], [-2.269, 5.993, -12.642], [2.517, 6.104, -12.669], [0.202, 7.142, -12.377], [-1.616, 2.736, -10.489], [-1.474, 7.915, -10.386], [-0.023, 5.523, -10.36], [-3.052, 5.39, -10.282], [1.463, 8.004, -10.255], [1.551, 2.698, -10.241], [3.096, 5.377, -10.122], [-6.195, 5.362, -9.911], [-0.018, 3.637, -9.82], [4.671, 6.308, -9.714], [3.165, 3.55, -9.738], [-3.16, 3.571, -9.698], [-4.639, 6.287, -9.664], [-0.045, 8.95, -9.612], [1.563, 6.247, -9.544], [-1.562, 6.244, -9.533], [-0.018, 3.616, -7.85], [-3.121, 3.583, -7.796], [3.137, 3.567, -7.79], [4.645, 6.318, -7.762], [-4.623, 6.29, -7.738], [-0.014, 8.925, -7.711], [-1.552, 6.258, -7.691], [1.543, 6.263, -7.692], [1.546, 2.713, -7.223], [-0.001, 0.009, -7.23], [-1.55, 2.713, -7.199], [3.13, 5.365, -7.185], [1.554, 8.067, -7.146], [-3.117, 5.362, -7.146], [-0.001, 5.358, -7.136], [-1.562, 8.058, -7.132], [-3.11, 5.371, -5.255], [-1.56, 8.067, -5.245], [-1.55, 2.7, -5.283], [0.0, 5.365, -5.25], [1.559, 8.071, -5.254], [-0.001, 0.006, -5.284], [1.547, 2.702, -5.291], [3.114, 5.372, -5.271], [-4.664, 6.284, -4.701], [3.098, 3.586, -4.684], [-3.101, 3.582, -4.677], [-1.554, 6.271, -4.678], [-0.0, 8.975, -4.69], [4.662, 6.28, -4.701], [0.0, 3.577, -4.68], [1.559, 6.272, -4.688], [-4.659, 6.276, -2.781], [3.106, 3.586, -2.781], [-3.106, 3.586, -2.781], [-1.553, 6.276, -2.781], [0.0, 8.966, -2.781], [4.659, 6.276, -2.781], [0.0, 3.586, -2.781], [1.553, 6.276, -2.781], [-3.106, 5.38, -2.193], [-1.553, 8.069, -2.193], [-1.553, 2.69, -2.193], [0.0, 5.38, -2.193], [1.553, 8.069, -2.193], [0.0, 0.0, -2.193], [1.553, 2.69, -2.193], [3.106, 5.38, -2.193], [-3.106, 5.38, -0.294], [-1.553, 8.069, -0.294], [-1.553, 2.69, -0.294], [0.0, 5.38, -0.294], [1.553, 8.069, -0.294], [0.0, 0.0, -0.294], [1.553, 2.69, -0.294], [3.106, 5.38, -0.294], [-4.659, 6.276, 0.294], [3.106, 3.586, 0.294], [-3.106, 3.586, 0.294], [-1.553, 6.276, 0.294], [0.0, 8.966, 0.294], [4.659, 6.276, 0.294], [0.0, 3.586, 0.294], [1.553, 6.276, 0.294], [-4.659, 6.276, 2.193], [3.106, 3.586, 2.193], [-3.106, 3.586, 2.193], [-1.553, 6.276, 2.193], [0.0, 8.966, 2.193], [4.659, 6.276, 2.193], [0.0, 3.586, 2.193], [1.553, 6.276, 2.193], [-3.106, 5.38, 2.781], [-1.553, 8.069, 2.781], [-1.553, 2.69, 2.781], [0.0, 5.38, 2.781], [1.553, 8.069, 2.781], [0.0, 0.0, 2.781], [1.553, 2.69, 2.781], [3.106, 5.38, 2.781], [-3.108, 5.378, 4.681], [-1.557, 8.07, 4.689], [-1.552, 2.691, 4.69], [0.004, 5.378, 4.684], [1.551, 8.069, 4.687], [-0.004, -0.001, 4.686], [1.557, 2.691, 4.686], [3.105, 5.376, 4.682], [-4.661, 6.276, 5.262], [3.105, 3.591, 5.284], [-3.108, 3.588, 5.263], [-1.553, 6.271, 5.257], [-0.004, 8.965, 5.267], [4.652, 6.274, 5.266], [0.006, 3.586, 5.266], [1.558, 6.274, 5.267], [-1.553, 6.261, 7.156], [-4.66, 6.282, 7.166], [4.644, 6.275, 7.169], [0.023, 3.582, 7.173], [-0.009, 8.96, 7.174], [-3.113, 3.593, 7.168], [1.563, 6.275, 7.172], [3.099, 3.592, 7.204], [-1.546, 2.696, 7.712], [1.546, 8.067, 7.736], [6.2, 5.385, 7.737], [0.009, 5.382, 7.742], [-1.56, 8.044, 7.742], [-3.11, 5.387, 7.747], [1.561, 2.676, 7.777], [3.104, 5.391, 7.814], [-1.537, 2.744, 9.593], [0.0, 0.036, 9.632], [-1.596, 8.024, 9.634], [0.058, 5.372, 9.645], [1.561, 8.047, 9.645], [-3.151, 5.366, 9.664], [1.572, 2.659, 9.727], [3.082, 5.397, 9.778], [-3.112, 3.578, 10.109], [-0.043, 8.964, 10.087], [0.039, 3.59, 10.162], [-1.545, 6.205, 10.224], [4.674, 6.344, 10.238], [3.129, 3.576, 10.216], [-4.679, 6.235, 10.258], [1.527, 6.314, 10.297], [-3.149, 3.569, 12.201], [-0.259, 8.974, 12.223], [-1.358, 5.487, 12.363], [-1.276, 1.686, 12.373], [3.363, 3.439, 12.325], [0.418, 3.622, 12.328], [-5.141, 5.832, 12.402], [1.054, 6.752, 12.448], [2.324, 5.139, 14.016], [-3.936, 7.293, 14.184], [4.924, 5.211, 14.206], [-1.301, 7.27, 14.266], [-1.387, 3.504, 14.433], [-3.976, 3.465, 14.539], [-5.08, 5.41, 15.743], [1.178, 6.848, 15.664], [1.132, 3.662, 15.744], [-0.882, 8.942, 16.279], [-0.944, 5.382, 16.235], [-0.862, 1.715, 16.248], [3.378, 5.321, 16.633], [-2.919, 7.18, 16.652], [-2.89, 3.549, 16.84], [5.787, 5.308, 18.249], [-0.442, 7.184, 18.203], [-0.446, 3.502, 18.217], [-4.063, 5.391, 18.235], [2.14, 7.062, 18.211], [2.145, 3.575, 18.223], [3.369, 5.31, 19.751], [-2.938, 7.212, 19.769], [-2.944, 3.512, 19.724], [-0.858, 8.895, 20.273], [-0.972, 5.327, 20.127], [-0.908, 1.768, 20.213], [-5.103, 5.457, 20.687], [1.126, 6.957, 20.688], [1.122, 3.734, 20.71]]}}, {"contact_face": "(001)", "contact_strains_percent": [0.8, -5.0], "area_angstrom2": 66.8, "formula": "Al72N72Rh38Te27", "electron_barrier_eV": 3.57, "hole_barrier_eV": 2.03, "interface_energy_J_per_m2": 2.06, "rough_electron_barrier_at_the_opposite_face_eV": 2.19, "k_mesh": [4, 4, 1], "largest_force_eV_per_angstrom": 0.032, "relaxation_settled": true, "thickest_mixed_layer_angstrom": 0.0, "contact_atoms": 65, "contact_atoms_over_3.6_angstrom_from_the_semiconductors": 51, "structure_from_the_learned_potential": {"lattice_angstrom": [[-3.106, 5.38, 0.0], [-7.765, -8.069, 0.0], [2.728, -1.163, 40.554]], "species": ["Rh", "Rh", "Rh", "Te", "Te", "Te", "Rh", "Rh", "Te", "Te", "Te", "Rh", "Al", "Al", "Al", "Al", "Al", "Al", "Al", "Al", "N", "N", "N", "N", "N", "N", "N", "N", "Al", "Al", "Al", "Al", "Al", "Al", "Al", "Al", "N", "N", "N", "N", "N", "N", "N", "N", "Al", "Al", "Al", "Al", "Al", "Al", "Al", "Al", "N", "N", "N", "N", "N", "N", "N", "N", "Al", "Al", "Al", "Al", "Al", "Al", "Al", "Al", "N", "N", "N", "N", "N", "N", "N", "N", "Al", "Al", "Al", "Al", "Al", "Al", "Al", "Al", "N", "N", "N", "N", "N", "N", "N", "N", "Al", "Al", "Al", "Al", "Al", "Al", "Al", "Al", "N", "N", "N", "N", "N", "N", "N", "N", "Al", "Al", "Al", "Al", "Al", "Al", "Al", "Al", "N", "N", "N", "N", "N", "N", "N", "N", "Al", "Al", "Al", "Al", "Al", "Al", "Al", "Al", "N", "N", "N", "N", "N", "N", "N", "N", "Al", "Al", "Al", "Al", "Al", "Al", "Al", "Al", "N", "N", "N", "N", "N", "N", "N", "N", "Rh", "Rh", "Rh", "Te", "Te", "Te", "Rh", "Rh", "Te", "Rh", "Te", "Rh", "Te", "Rh", "Rh", "Rh", "Rh", "Te", "Te", "Te", "Rh", "Rh", "Rh", "Rh", "Rh", "Rh", "Te", "Te", "Te", "Rh", "Rh", "Rh", "Te", "Te", "Te", "Rh", "Rh", "Rh", "Rh", "Rh", "Rh", "Te", "Te", "Te", "Rh", "Rh", "Rh", "Te", "Te", "Te", "Rh", "Rh", "Rh"], "cartesian_positions_angstrom": [[-2.789, 3.554, -14.539], [-5.344, 0.851, -14.498], [-7.897, -1.792, -14.434], [-6.647, -5.453, -14.269], [-1.509, -0.098, -14.264], [-4.11, -2.862, -14.19], [-3.666, -0.619, -12.832], [-8.822, -5.823, -12.787], [-9.165, -3.272, -12.679], [-3.733, 1.969, -12.646], [-6.288, -0.753, -12.582], [-6.467, -3.4, -12.466], [-6.243, -5.221, -10.361], [-3.147, -0.084, -10.369], [-4.777, -2.724, -10.344], [-9.266, -5.436, -10.316], [-7.704, -8.029, -10.219], [-7.673, -2.728, -10.213], [-4.641, 2.665, -10.142], [-6.237, -0.01, -9.985], [-9.256, -1.708, -9.766], [-3.142, -1.871, -9.737], [-3.068, 3.597, -9.725], [-1.572, 0.825, -9.73], [-4.645, 0.869, -9.637], [-4.671, -4.462, -9.625], [-7.803, -4.493, -9.593], [-6.199, -1.794, -9.532], [-9.296, -1.757, -7.783], [-1.561, 0.876, -7.782], [-3.125, -1.811, -7.772], [-3.083, 3.59, -7.763], [-4.682, -4.464, -7.706], [-4.637, 0.889, -7.707], [-7.778, -4.491, -7.712], [-6.21, -1.806, -7.651], [-10.852, -2.679, -7.234], [-4.651, 2.7, -7.217], [-3.096, -0.026, -7.188], [-1.566, 2.662, -7.186], [-6.215, 0.015, -7.173], [-7.786, -2.689, -7.161], [-6.216, -5.375, -7.156], [-4.648, -2.688, -7.136], [-7.778, -2.691, -5.251], [-6.213, 0.007, -5.251], [-4.654, 2.696, -5.275], [-6.216, -5.383, -5.25], [-4.652, -2.69, -5.237], [-3.096, -0.008, -5.266], [-9.322, -5.389, -5.268], [0.007, 0.003, -5.286], [-9.325, -1.794, -4.685], [-4.661, -4.486, -4.683], [-3.098, -1.796, -4.687], [-7.772, -4.486, -4.691], [-6.215, -1.791, -4.693], [-4.651, 0.9, -4.703], [-3.105, 3.59, -4.704], [-1.548, 0.889, -4.697], [-9.318, -1.793, -2.781], [-4.659, -4.483, -2.781], [-3.106, -1.793, -2.781], [-7.765, -4.483, -2.781], [-6.212, -1.793, -2.781], [-4.659, 0.897, -2.781], [-3.106, 3.586, -2.781], [-1.553, 0.897, -2.781], [-7.765, -2.69, -2.193], [-6.212, 0.0, -2.193], [-4.659, 2.69, -2.193], [-6.212, -5.38, -2.193], [-4.659, -2.69, -2.193], [-3.106, 0.0, -2.193], [-9.318, -5.38, -2.193], [0.0, 0.0, -2.193], [-7.765, -2.69, -0.294], [-6.212, 0.0, -0.294], [-4.659, 2.69, -0.294], [-6.212, -5.38, -0.294], [-4.659, -2.69, -0.294], [-3.106, 0.0, -0.294], [-9.318, -5.38, -0.294], [0.0, 0.0, -0.294], [-9.318, -1.793, 0.294], [-4.659, -4.483, 0.294], [-3.106, -1.793, 0.294], [-7.765, -4.483, 0.294], [-6.212, -1.793, 0.294], [-4.659, 0.897, 0.294], [-3.106, 3.586, 0.294], [-1.553, 0.897, 0.294], [-9.318, -1.793, 2.193], [-4.659, -4.483, 2.193], [-3.106, -1.793, 2.193], [-7.765, -4.483, 2.193], [-6.212, -1.793, 2.193], [-4.659, 0.897, 2.193], [-3.106, 3.586, 2.193], [-1.553, 0.897, 2.193], [-7.765, -2.69, 2.781], [-6.212, 0.0, 2.781], [-4.659, 2.69, 2.781], [-6.212, -5.38, 2.781], [-4.659, -2.69, 2.781], [-3.106, 0.0, 2.781], [-9.318, -5.38, 2.781], [0.0, 0.0, 2.781], [-7.755, -2.684, 4.676], [-6.206, 0.002, 4.682], [-4.666, 2.683, 4.682], [-6.204, -5.376, 4.681], [-4.655, -2.686, 4.687], [-3.113, -0.003, 4.684], [-9.321, -5.38, 4.675], [-0.001, -0.004, 4.68], [-9.31, -1.794, 5.249], [-4.644, -4.478, 5.285], [-3.106, -1.795, 5.297], [-7.763, -4.478, 5.246], [-6.202, -1.783, 5.293], [-4.663, 0.893, 5.304], [-3.118, 3.576, 5.258], [-1.563, 0.893, 5.254], [-7.765, -4.467, 7.133], [-1.564, 0.893, 7.142], [-9.299, -1.799, 7.139], [-3.127, 3.57, 7.15], [-4.636, -4.479, 7.187], [-3.107, -1.799, 7.202], [-6.205, -1.775, 7.202], [-4.673, 0.892, 7.217], [-0.001, -0.004, 7.668], [-6.207, -5.37, 7.693], [-1.556, 2.69, 7.698], [-7.744, -2.686, 7.748], [-3.11, -0.005, 7.798], [-4.66, -2.692, 7.819], [-4.674, 2.68, 7.817], [-6.212, 0.007, 7.886], [-10.838, -2.708, 9.535], [-6.247, -5.396, 9.549], [-9.317, -5.352, 9.581], [-7.743, -2.684, 9.675], [-4.71, -2.692, 9.712], [-3.118, 0.026, 9.699], [-4.637, 2.656, 9.754], [-6.178, -0.005, 9.856], [-9.315, -1.791, 10.038], [-3.087, 3.605, 10.118], [-1.505, 0.905, 10.105], [-7.776, -4.492, 10.122], [-3.127, -1.805, 10.281], [-4.722, -4.496, 10.299], [-6.219, -1.807, 10.349], [-4.608, 0.902, 10.405], [-9.289, -1.862, 12.103], [-3.204, 3.908, 12.153], [-8.044, -4.494, 12.243], [-1.069, 1.028, 12.258], [-5.526, -4.749, 12.324], [-3.451, -1.672, 12.438], [-6.23, -2.084, 12.523], [-3.742, 0.935, 12.559], [-5.759, 0.093, 14.106], [-1.795, -0.56, 14.271], [-8.366, -2.755, 14.267], [-4.434, -3.476, 14.248], [-3.234, 2.824, 14.406], [-7.292, -6.31, 14.431], [-3.813, 0.665, 15.774], [-6.342, -1.967, 15.658], [-8.958, -4.706, 15.888], [-3.582, -1.936, 16.256], [-6.122, -4.633, 16.151], [-0.99, 0.776, 16.415], [-4.033, 3.47, 16.78], [-6.566, 0.744, 16.669], [-9.136, -1.918, 16.75], [-2.597, -0.298, 18.28], [-5.196, -3.035, 18.183], [-7.673, -5.62, 18.276], [-4.503, 1.375, 18.242], [-7.05, -1.312, 18.202], [-9.644, -3.982, 18.294], [-3.966, 3.48, 19.77], [-6.564, 0.775, 19.746], [-9.122, -1.889, 19.78], [-3.595, -1.95, 20.2], [-6.143, -4.613, 20.234], [-0.979, 0.763, 20.227], [-3.732, 0.71, 20.702], [-6.298, -1.973, 20.678], [-8.893, -4.671, 20.719], [-1.999, -0.878, 22.187], [-4.557, -3.557, 22.211], [-7.122, -6.213, 22.216], [-3.213, 2.794, 22.219], [-5.792, 0.107, 22.218], [-8.363, -2.571, 22.229], [-3.714, 0.711, 23.718], [-6.294, -1.964, 23.728], [-8.9, -4.664, 23.693], [-3.545, -1.958, 24.158], [-6.122, -4.628, 24.195], [-0.971, 0.712, 24.118], [-3.936, 3.441, 24.679], [-6.483, 0.792, 24.715], [-9.095, -1.912, 24.698]]}, "structure_relaxed_in_r2scan": {"lattice_angstrom": [[-3.106, 5.38, 0.0], [-7.765, -8.069, 0.0], [2.807, -1.074, 40.554]], "species": ["Rh", "Rh", "Rh", "Te", "Te", "Te", "Rh", "Rh", "Te", "Te", "Te", "Rh", "Al", "Al", "Al", "Al", "Al", "Al", "Al", "Al", "N", "N", "N", "N", "N", "N", "N", "N", "Al", "Al", "Al", "Al", "Al", "Al", "Al", "Al", "N", "N", "N", "N", "N", "N", "N", "N", "Al", "Al", "Al", "Al", "Al", "Al", "Al", "Al", "N", "N", "N", "N", "N", "N", "N", "N", "Al", "Al", "Al", "Al", "Al", "Al", "Al", "Al", "N", "N", "N", "N", "N", "N", "N", "N", "Al", "Al", "Al", "Al", "Al", "Al", "Al", "Al", "N", "N", "N", "N", "N", "N", "N", "N", "Al", "Al", "Al", "Al", "Al", "Al", "Al", "Al", "N", "N", "N", "N", "N", "N", "N", "N", "Al", "Al", "Al", "Al", "Al", "Al", "Al", "Al", "N", "N", "N", "N", "N", "N", "N", "N", "Al", "Al", "Al", "Al", "Al", "Al", "Al", "Al", "N", "N", "N", "N", "N", "N", "N", "N", "Al", "Al", "Al", "Al", "Al", "Al", "Al", "Al", "N", "N", "N", "N", "N", "N", "N", "N", "Rh", "Rh", "Rh", "Te", "Te", "Te", "Rh", "Rh", "Te", "Rh", "Te", "Rh", "Te", "Rh", "Rh", "Rh", "Rh", "Te", "Te", "Te", "Rh", "Rh", "Rh", "Rh", "Rh", "Rh", "Te", "Te", "Te", "Rh", "Rh", "Rh", "Te", "Te", "Te", "Rh", "Rh", "Rh", "Rh", "Rh", "Rh", "Te", "Te", "Te", "Rh", "Rh", "Rh", "Te", "Te", "Te", "Rh", "Rh", "Rh"], "cartesian_positions_angstrom": [[-2.795, 3.522, -14.563], [-5.291, 0.87, -14.519], [-7.892, -1.804, -14.462], [-6.654, -5.47, -14.322], [-1.5, -0.123, -14.304], [-4.084, -2.88, -14.26], [-3.665, -0.641, -12.852], [-8.798, -5.827, -12.782], [-9.2, -3.272, -12.734], [-3.714, 1.965, -12.664], [-6.277, -0.78, -12.628], [-6.498, -3.448, -12.468], [-6.255, -5.225, -10.362], [-3.152, -0.073, -10.388], [-4.785, -2.729, -10.347], [-9.274, -5.426, -10.329], [-7.697, -8.041, -10.257], [-7.68, -2.726, -10.235], [-4.638, 2.664, -10.179], [-6.243, -0.018, -10.045], [-9.262, -1.708, -9.754], [-3.143, -1.867, -9.75], [-3.076, 3.594, -9.712], [-1.566, 0.826, -9.736], [-4.653, 0.869, -9.644], [-4.67, -4.468, -9.622], [-7.813, -4.491, -9.583], [-6.203, -1.79, -9.532], [-9.297, -1.756, -7.803], [-1.558, 0.876, -7.802], [-3.126, -1.81, -7.797], [-3.084, 3.592, -7.784], [-4.676, -4.468, -7.723], [-4.645, 0.887, -7.737], [-7.781, -4.49, -7.719], [-6.211, -1.802, -7.672], [-10.852, -2.678, -7.22], [-4.653, 2.699, -7.211], [-3.097, -0.023, -7.191], [-1.569, 2.662, -7.177], [-6.213, 0.014, -7.155], [-7.785, -2.686, -7.152], [-6.216, -5.372, -7.15], [-4.648, -2.688, -7.136], [-7.778, -2.689, -5.255], [-6.212, 0.008, -5.254], [-4.656, 2.696, -5.285], [-6.215, -5.382, -5.256], [-4.651, -2.689, -5.246], [-3.098, -0.008, -5.277], [-9.325, -5.391, -5.272], [0.005, 0.004, -5.292], [-9.326, -1.793, -4.679], [-4.661, -4.484, -4.676], [-3.098, -1.794, -4.683], [-7.774, -4.486, -4.686], [-6.215, -1.792, -4.685], [-4.651, 0.901, -4.696], [-3.107, 3.591, -4.698], [-1.55, 0.888, -4.692], [-9.318, -1.793, -2.781], [-4.659, -4.483, -2.781], [-3.106, -1.793, -2.781], [-7.765, -4.483, -2.781], [-6.212, -1.793, -2.781], [-4.659, 0.897, -2.781], [-3.106, 3.586, -2.781], [-1.553, 0.897, -2.781], [-7.765, -2.69, -2.193], [-6.212, 0.0, -2.193], [-4.659, 2.69, -2.193], [-6.212, -5.38, -2.193], [-4.659, -2.69, -2.193], [-3.106, 0.0, -2.193], [-9.318, -5.38, -2.193], [0.0, 0.0, -2.193], [-7.765, -2.69, -0.294], [-6.212, 0.0, -0.294], [-4.659, 2.69, -0.294], [-6.212, -5.38, -0.294], [-4.659, -2.69, -0.294], [-3.106, 0.0, -0.294], [-9.318, -5.38, -0.294], [0.0, 0.0, -0.294], [-9.318, -1.793, 0.294], [-4.659, -4.483, 0.294], [-3.106, -1.793, 0.294], [-7.765, -4.483, 0.294], [-6.212, -1.793, 0.294], [-4.659, 0.897, 0.294], [-3.106, 3.586, 0.294], [-1.553, 0.897, 0.294], [-9.318, -1.793, 2.193], [-4.659, -4.483, 2.193], [-3.106, -1.793, 2.193], [-7.765, -4.483, 2.193], [-6.212, -1.793, 2.193], [-4.659, 0.897, 2.193], [-3.106, 3.586, 2.193], [-1.553, 0.897, 2.193], [-7.765, -2.69, 2.781], [-6.212, 0.0, 2.781], [-4.659, 2.69, 2.781], [-6.212, -5.38, 2.781], [-4.659, -2.69, 2.781], [-3.106, 0.0, 2.781], [-9.318, -5.38, 2.781], [0.0, 0.0, 2.781], [-7.758, -2.684, 4.682], [-6.209, 0.001, 4.686], [-4.668, 2.681, 4.69], [-6.206, -5.376, 4.688], [-4.658, -2.686, 4.69], [-3.114, -0.005, 4.688], [-9.323, -5.382, 4.679], [-0.003, -0.003, 4.686], [-9.312, -1.792, 5.246], [-4.646, -4.477, 5.282], [-3.112, -1.796, 5.287], [-7.767, -4.478, 5.242], [-6.204, -1.784, 5.288], [-4.666, 0.888, 5.293], [-3.118, 3.576, 5.247], [-1.565, 0.892, 5.248], [-7.771, -4.467, 7.137], [-1.564, 0.892, 7.146], [-9.302, -1.796, 7.146], [-3.127, 3.569, 7.146], [-4.641, -4.477, 7.192], [-3.111, -1.801, 7.2], [-6.21, -1.778, 7.205], [-4.675, 0.882, 7.213], [-0.001, -0.006, 7.653], [-6.211, -5.365, 7.686], [-1.558, 2.69, 7.69], [-7.748, -2.686, 7.739], [-3.108, -0.008, 7.78], [-4.666, -2.69, 7.82], [-4.674, 2.674, 7.772], [-6.22, 0.003, 7.872], [-10.84, -2.714, 9.53], [-6.266, -5.395, 9.55], [-9.334, -5.345, 9.588], [-7.751, -2.675, 9.674], [-4.718, -2.676, 9.731], [-3.116, 0.025, 9.697], [-4.634, 2.634, 9.701], [-6.177, -0.009, 9.859], [-9.323, -1.786, 10.022], [-3.116, 3.6, 10.097], [-1.495, 0.91, 10.093], [-7.79, -4.481, 10.117], [-3.116, -1.818, 10.234], [-4.74, -4.493, 10.305], [-6.231, -1.806, 10.368], [-4.609, 0.893, 10.359], [-9.263, -1.822, 12.117], [-3.312, 3.826, 12.182], [-8.043, -4.516, 12.255], [-0.989, 1.047, 12.248], [-5.506, -4.694, 12.306], [-2.939, -1.715, 12.393], [-6.379, -2.093, 12.568], [-3.542, 0.816, 12.648], [-5.666, 0.072, 13.981], [-1.62, -0.459, 14.409], [-8.321, -2.706, 14.274], [-4.255, -3.381, 14.061], [-3.111, 2.86, 14.457], [-7.279, -6.29, 14.46], [-3.724, 0.698, 15.732], [-6.195, -1.943, 15.574], [-8.887, -4.641, 15.918], [-3.47, -1.896, 16.154], [-6.001, -4.56, 16.102], [-0.872, 0.881, 16.514], [-3.916, 3.54, 16.809], [-6.462, 0.789, 16.528], [-9.026, -1.846, 16.747], [-2.508, -0.244, 18.259], [-5.052, -2.936, 18.099], [-7.473, -5.469, 18.249], [-4.439, 1.42, 18.19], [-6.926, -1.216, 18.145], [-9.53, -3.912, 18.31], [-3.875, 3.497, 19.757], [-6.461, 0.825, 19.735], [-9.021, -1.841, 19.761], [-3.504, -1.909, 20.176], [-5.994, -4.55, 20.23], [-0.886, 0.79, 20.216], [-3.644, 0.748, 20.67], [-6.202, -1.935, 20.602], [-8.796, -4.647, 20.704], [-1.89, -0.842, 22.156], [-4.421, -3.494, 22.201], [-7.011, -6.181, 22.179], [-3.102, 2.824, 22.202], [-5.686, 0.131, 22.19], [-8.233, -2.528, 22.199], [-3.602, 0.744, 23.682], [-6.196, -1.91, 23.705], [-8.773, -4.616, 23.637], [-3.443, -1.897, 24.173], [-6.009, -4.562, 24.163], [-0.856, 0.759, 24.078], [-3.836, 3.498, 24.638], [-6.389, 0.841, 24.682], [-8.996, -1.866, 24.66]]}}], "notes_on_the_results": {"notes": ["the search could add or remove atoms at the chemical potentials given, as if from a reservoir, and the interface energy includes what that gained; had the two crystals been their only source, with pure elements left over, the same cells would give 2.19 J/m², or less if those elements reacted in turn"]}, "run_times": ["structure search with the learned potential PET-MAD, 2 runs (194 to 209 atoms): 967 to 1,312 s each on 16 vCPUs (AMD EPYC).", "r²SCAN relaxation in our DFT code, 2 runs (194 to 209 atoms): 321 to 797 s each on 16 vCPUs (Intel Xeon).", "r²SCAN single point in our DFT code (194 atoms): 1,378 s on 16 vCPUs (Intel Xeon).", "r²SCAN single point in our DFT code (209 atoms): 398 s on 16 vCPUs (Intel Xeon)."]}